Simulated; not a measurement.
{"series": "Knocking atoms off fluorinated monoclinic HfO₂(001), with 7.6 bridging F per nm², then modified (O replaced by 2 F: 1 in the cell, or 0.9 per nm²), along the normal", "what_changes": "the kicked atoms", "about": "These values are gathered from the members' own records, and the series may have further members that aren't given here. A pair of members is compared in the methods that have both. The methods disagree on it if two put it in opposite orders, each by more than any stated margin, and it's otherwise too close to tell if one is within that margin. Signs are counted likewise. A percentage is null where the mean size is within the margin. Agreement between methods doesn't show that they're right.", "quantities": [{"quantity": "the least kick that takes it off, in eV", "methods_and_checks": ["Molecular dynamics in r²SCAN in VASP, on few k-points, with each threshold found to within 3%. Where surfaces are compared, each has one site, chosen for its few bonds to the host, and beside a foreign atom if any is. It needn't be the easiest site. A group's atoms all get the same velocity, and the threshold for a recoil of just one of them could be quite different. A sample was searched again in other functionals. Three thresholds in r²SCAN were checked against electron-beam damage. A threshold's largest part is the energy to free an atom, which was checked by 24 elements' cohesive energies, without zero-point or spin–orbit terms. In r²SCAN those are a mean of 0.36 eV (6%) off, and the differences between elements 0.51 eV (25%), of which 94% have the right sign. The three thresholds meet the marks that were set beforehand, and those differences miss theirs, of 20%. Neither check has a surface of this sort, so it's unchecked."], "members": [{"member": "HfF from atom 85, with 7 bonds to F, Hf and O", "note": "HfF₂O leaves. After a weaker kick it comes back while moving fast sideways, and might then bounce off. Its own record lists doubts.", "r²SCAN": 25.8, "PBEsol": 24.1, "RPBE": 24.6}, {"member": "HfF from atom 90, with 6 bonds to F and O", "note": "HfF₄ leaves. Its own record lists doubts.", "r²SCAN": 15.8}, {"member": "HfF₃ from atom 86, with 7 bonds to Hf and O", "note": "HfF₃O leaves. After a weaker kick it comes back while moving fast sideways, and might then bounce off. Its own record lists doubts.", "r²SCAN": 23.9}, {"member": "HfF₄ from atom 90, with 6 bonds to Hf and O", "r²SCAN": 12.1}]}, {"quantity": "the frozen removal energy, in eV", "methods_and_checks": ["In VASP, on few k-points. The energy to take the kicked atoms far away with every atom frozen, theirs and the slab's, as single points on the r²SCAN structure. The slab and the free atoms are each neutral, and each the lowest that a few starting spins led to. The other methods start from r²SCAN's electronic states, and only rVV10 has long-range dispersion. Nothing relaxes, so it's more than a desorption energy. It can't be measured."], "members": [{"member": "HfF from atom 85, with 7 bonds to F, Hf and O", "note": "Its own record lists doubts.", "r²SCAN": 21.77, "r²SCAN+rVV10": 22.2, "PBEsol": 21.47, "RPBE": 18.85, "HSE06": 21.66}, {"member": "HfF from atom 90, with 6 bonds to F and O", "note": "Its own record lists doubts.", "r²SCAN": 20.93, "r²SCAN+rVV10": 21.31, "PBEsol": 20.34, "RPBE": 18.2, "HSE06": 21.03}, {"member": "HfF₃ from atom 86, with 7 bonds to Hf and O", "note": "Its own record lists doubts.", "r²SCAN": 15.99, "r²SCAN+rVV10": 16.56, "PBEsol": 15.25, "RPBE": 12.69, "HSE06": 15.79}, {"member": "HfF₄ from atom 90, with 6 bonds to Hf and O", "r²SCAN": 11.44, "r²SCAN+rVV10": 12.03, "PBEsol": 10.69, "RPBE": 8.46, "HSE06": 11.05}], "agreement": {"margin": 0.1, "all methods": {"on_each_member's_sign": {"agree": 4, "disagree": 0}, "on_each_pair's_order": {"agree": 6, "disagree": 0}}, "r²SCAN+rVV10 against r²SCAN": {"on_each_member's_sign": {"agree": 4, "disagree": 0}, "on_each_pair's_order": {"agree": 6, "disagree": 0}, "mean_difference": 0.492, "mean_absolute_difference_as_percent_of_the_mean_size": 2.8, "mean_absolute_difference_in_changes_between_members_as_percent_of_their_mean_size": 2.1}, "PBEsol against r²SCAN": {"on_each_member's_sign": {"agree": 4, "disagree": 0}, "on_each_pair's_order": {"agree": 6, "disagree": 0}, "mean_difference": -0.595, "mean_absolute_difference_as_percent_of_the_mean_size": 3.4, "mean_absolute_difference_in_changes_between_members_as_percent_of_their_mean_size": 4.2}, "RPBE against r²SCAN": {"on_each_member's_sign": {"agree": 4, "disagree": 0}, "on_each_pair's_order": {"agree": 6, "disagree": 0}, "mean_difference": -2.98, "mean_absolute_difference_as_percent_of_the_mean_size": 17.0, "mean_absolute_difference_in_changes_between_members_as_percent_of_their_mean_size": 4.9}, "HSE06 against r²SCAN": {"on_each_member's_sign": {"agree": 4, "disagree": 0}, "on_each_pair's_order": {"agree": 6, "disagree": 0}, "mean_difference": -0.15, "mean_absolute_difference_as_percent_of_the_mean_size": 1.1, "mean_absolute_difference_in_changes_between_members_as_percent_of_their_mean_size": 4.3}}}]}